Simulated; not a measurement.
{"series": "Knocking Hf, kicked with any ligands of its own, off a rearranged form of bare monoclinic HfO₂(001), along the normal, after a modification (1 in the cell, or 0.9 per nm²)", "what_changes": "the modifier, and with it the site", "about": "These values are gathered from the members' own records, and the series may have further members that aren't given here. A pair of members is compared in the methods that have both. The methods disagree on it if two put it in opposite orders, each by more than any stated margin, and it's otherwise too close to tell if one is within that margin. Signs are counted likewise. A percentage is null where the mean size is within the margin. Agreement between methods doesn't show that they're right.", "quantities": [{"quantity": "the least kick that takes it off, in eV", "methods_and_checks": ["Molecular dynamics in r²SCAN in VASP, on few k-points, with each threshold found to within 3%. Where surfaces are compared, each has one site, chosen for its few bonds to the host, and beside a foreign atom if any is. It needn't be the easiest site. A group's atoms all get the same velocity, and the threshold for a recoil of just one of them could be quite different. A sample was searched again in other functionals. Three thresholds in r²SCAN were checked against electron-beam damage. A threshold's largest part is the energy to free an atom, which was checked by 24 elements' cohesive energies, without zero-point or spin–orbit terms. In r²SCAN those are a mean of 0.36 eV (6%) off, and the differences between elements 0.51 eV (25%), of which 94% have the right sign. The three thresholds meet the marks that were set beforehand, and those differences miss theirs, of 20%. Neither check has a surface of this sort, so it's unchecked."], "members": [{"member": "O replaced by 2 Br: Hf from atom 87, with 6 bonds to Br and O", "note": "HfO₂ leaves. It probably has to squeeze past another atom. After a weaker kick it comes back while moving fast sideways, and might then bounce off. Its own record lists doubts.", "r²SCAN": 14.6}, {"member": "O replaced by 2 Cl: HfCl from atom 86, with 4 bonds to O", "note": "HfClO₂ leaves. After a weaker kick it comes back while moving fast sideways, and might then bounce off. Its own record lists doubts.", "r²SCAN": 20.1}, {"member": "O replaced by 2 F: Hf from atom 85, with 6 bonds to F and O", "note": "HfFO₂ leaves. Its own record lists doubts.", "r²SCAN": 17.5}, {"member": "O replaced by S: Hf from atom 84, with 6 bonds to O and S", "note": "HfO₂ leaves. Its own record lists doubts.", "r²SCAN": 14.8}, {"member": "added HCl: Hf from atom 84, with 6 bonds to Cl and O", "note": "HfClO₂ leaves. Its own record lists doubts.", "r²SCAN": 17.1}]}, {"quantity": "the frozen removal energy, in eV", "methods_and_checks": ["In VASP, on few k-points. The energy to take the kicked atoms far away with every atom frozen, theirs and the slab's, as single points on the r²SCAN structure. The slab and the free atoms are each neutral, and each the lowest that a few starting spins led to. The other methods start from r²SCAN's electronic states, and only rVV10 has long-range dispersion. Nothing relaxes, so it's more than a desorption energy. It can't be measured."], "members": [{"member": "O replaced by 2 Br: Hf from atom 87, with 6 bonds to Br and O", "note": "Its own record lists doubts.", "r²SCAN": 23.61, "r²SCAN+rVV10": 23.92, "PBEsol": 23.69, "RPBE": 21.34, "HSE06": 23.72}, {"member": "O replaced by 2 Cl: HfCl from atom 86, with 4 bonds to O", "note": "Its own record lists doubts.", "r²SCAN": 18.76, "r²SCAN+rVV10": 19.19, "PBEsol": 18.76, "RPBE": 16.63, "HSE06": 18.58}, {"member": "O replaced by 2 F: Hf from atom 85, with 6 bonds to F and O", "note": "Its own record lists doubts.", "r²SCAN": 24.8, "r²SCAN+rVV10": 25.12, "PBEsol": 25.07, "RPBE": 22.57, "HSE06": 24.74}, {"member": "O replaced by S: Hf from atom 84, with 6 bonds to O and S", "note": "Its own record lists doubts.", "r²SCAN": 23.19, "r²SCAN+rVV10": 23.5, "PBEsol": 23.46, "RPBE": 21.17, "HSE06": 23.12}, {"member": "added HCl: Hf from atom 84, with 6 bonds to Cl and O", "note": "Its own record lists doubts.", "r²SCAN": 24.25, "r²SCAN+rVV10": 24.56, "PBEsol": 24.41, "RPBE": 22.04, "HSE06": 24.31}], "agreement": {"margin": 0.1, "all methods": {"on_each_member's_sign": {"agree": 5, "disagree": 0}, "on_each_pair's_order": {"agree": 10, "disagree": 0}}, "r²SCAN+rVV10 against r²SCAN": {"on_each_member's_sign": {"agree": 5, "disagree": 0}, "on_each_pair's_order": {"agree": 10, "disagree": 0}, "mean_difference": 0.336, "mean_absolute_difference_as_percent_of_the_mean_size": 1.5, "mean_absolute_difference_in_changes_between_members_as_percent_of_their_mean_size": 1.9}, "PBEsol against r²SCAN": {"on_each_member's_sign": {"agree": 5, "disagree": 0}, "on_each_pair's_order": {"agree": 10, "disagree": 0}, "mean_difference": 0.156, "mean_absolute_difference_as_percent_of_the_mean_size": 0.7, "mean_absolute_difference_in_changes_between_members_as_percent_of_their_mean_size": 5.6}, "RPBE against r²SCAN": {"on_each_member's_sign": {"agree": 5, "disagree": 0}, "on_each_pair's_order": {"agree": 10, "disagree": 0}, "mean_difference": -2.17, "mean_absolute_difference_as_percent_of_the_mean_size": 9.5, "mean_absolute_difference_in_changes_between_members_as_percent_of_their_mean_size": 4.6}, "HSE06 against r²SCAN": {"on_each_member's_sign": {"agree": 5, "disagree": 0}, "on_each_pair's_order": {"agree": 10, "disagree": 0}, "mean_difference": -0.028, "mean_absolute_difference_as_percent_of_the_mean_size": 0.4, "mean_absolute_difference_in_changes_between_members_as_percent_of_their_mean_size": 5.4}}}]}